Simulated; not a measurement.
{"series": "NH3* + Cl* → NH2* + HCl* on Rh(111)", "what_changes": "the layer that covers the face", "about": "These values are gathered from the members' own records, and the series may have further members that aren't given here. A pair of members is compared in the methods that have both. The methods disagree on it if two put it in opposite orders, each by more than any stated margin, and it's otherwise too close to tell if one is within that margin. Signs are counted likewise. A percentage is null where the mean size is within the margin. Agreement between methods doesn't show that they're right.", "quantities": [{"quantity": "the top above the reactants, in eV", "methods_and_checks": ["Plane-wave PAW DFT. rev-vdW-DF2 made the structures and vibrations, from starts that learned potentials proposed, and r²SCAN+rVV10, optB88-vdW and RPBE are single points on those structures. optB88-vdW is close kin to rev-vdW-DF2, so their agreement shows little. RPBE has no dispersion, so it binds large fragments too weakly, to the slab and to each other. A star marks what is adsorbed. Energies are electronic, with no zero-point energy unless they say so. PET-MAD ran with D3 dispersion. A covered cell keeps its whole layer, and no barrier to getting through that is counted. Against 15 barriers of small molecules on Ru, Rh, Ir and NiAl, derived from measurements (three are those of functionals that match molecular beams, one of them RPBE), the mean absolute error was 0.41 eV (46% of the mean size) in rev-vdW-DF2, 0.50 (55%) in r²SCAN+rVV10, 0.35 (39%) in optB88-vdW and 0.16 (18%) in RPBE. On average rev-vdW-DF2 put the 7 from the gas 0.56 eV (77%) too low, the 5 splittings on the surface 0.29 eV (31%) too low and the 3 recombinations 0.28 eV (22%) too high. In rev-vdW-DF2, 29 differences between them of over 0.2 eV (0.87 on average) were 58% off, and 86% had the right sign. So rev-vdW-DF2 missed our pass mark (0.2 eV and 25%, with differences under 50% off and 85% right in sign). RPBE met it. Trends between faces are barely tested. No measured case had a halogen, a precursor or a large ligand, or was on Mo or a silicide. That check is of clean faces. Among spectators only two values were checked, water's binding among O on Ru and CO's barrier to burning among O on Rh (with 0.44 of a layer, against the measured 0.5), and the mean absolute error was 0.18 eV (20% of the mean size) in rev-vdW-DF2, 0.33 (37%) in r²SCAN+rVV10, 0.18 (21%) in optB88-vdW and 0.27 (30%) in RPBE. These are too few for a pass."], "members": [{"member": "Cl*, 4 in the cell, or 4.0 a nm²", "note": "On the lowest proposed path DFT couldn't converge this step's saddle, so the barrier is only an estimate, which may be too high or too low. Its own record lists doubts.", "rev-vdW-DF2": 1.67, "r²SCAN+rVV10": 1.8, "optB88-vdW": 1.68, "RPBE": 1.66}, {"member": "Cl*, 6 in the cell, or 6.0 a nm²", "rev-vdW-DF2": 2.0, "r²SCAN+rVV10": 2.13, "optB88-vdW": 2.04, "RPBE": 2.13}], "agreement": {"margin": 0.05, "all methods but RPBE": {"on_each_member's_sign": {"agree": 2, "disagree": 0}, "on_each_pair's_order": {"agree": 1, "disagree": 0}}, "all methods": {"on_each_member's_sign": {"agree": 2, "disagree": 0}, "on_each_pair's_order": {"agree": 1, "disagree": 0}}, "r²SCAN+rVV10 against rev-vdW-DF2": {"on_each_member's_sign": {"agree": 2, "disagree": 0}, "on_each_pair's_order": {"agree": 1, "disagree": 0}, "mean_difference": 0.13, "mean_absolute_difference_as_percent_of_the_mean_size": 7.1, "mean_absolute_difference_in_changes_between_members_as_percent_of_their_mean_size": 0.0}, "optB88-vdW against rev-vdW-DF2": {"on_each_member's_sign": {"agree": 2, "disagree": 0}, "on_each_pair's_order": {"agree": 1, "disagree": 0}, "mean_difference": 0.025, "mean_absolute_difference_as_percent_of_the_mean_size": 1.4, "mean_absolute_difference_in_changes_between_members_as_percent_of_their_mean_size": 9.1}, "RPBE against rev-vdW-DF2": {"on_each_member's_sign": {"agree": 2, "disagree": 0}, "on_each_pair's_order": {"agree": 1, "disagree": 0}, "mean_difference": 0.06, "mean_absolute_difference_as_percent_of_the_mean_size": 3.8, "mean_absolute_difference_in_changes_between_members_as_percent_of_their_mean_size": 42.4}}}]}